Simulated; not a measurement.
{"formula": "NbFe2Ir", "space_group": "P4/mmm", "property": "optical response and colour of a metal", "method": {"name": "r²SCAN", "program": "dft", "known_error": "In our tests on 21 metals, its reflectance near 633 nm missed the measured one by 4 percentage points in the median, but by 19 to 28 in copper, TiN and AuAl₂, and in an earlier test by 38 in VN."}, "notes": ["The spectrum is that of independent particles, without local fields or spin–orbit coupling. The free electrons' damping isn't calculated, but taken as 0.1 eV. The transitions between bands are smeared by 0.1 eV, and their lifetimes, which would smooth peaks and dips, are left out.", "A reflectance is a flat surface's at normal incidence, and the colour is that of its mirror reflection in daylight. They and ε are means over polarisations. The film is free-standing and has that mean ε, and the sunlight is AM1.5G. The sphere is far smaller than the wavelength, and a value for a range is a mean over photon energy. The dip is the lowest clear local minimum from 390 to 750 nm, and its place is only rough.", "These are the figures of the magnetic order that is given, and can change much with that order. The plasma energy and colour can be far off if the moments are false.", "The lowest plasmon is taken as the first energy at which ε₁ rises through zero with an ε₂ under 2, or under 5 if that zero is sharp. The strongest peak of energy loss can lie far higher. Over 8 eV ε₁ often grazes zero, so the plasmon can be many eV wide, and another zero could have counted. Its energy hasn't been tested against measurement.", "The remaining notes are on the crystal's structure and ground state.", "r²SCAN puts the magnetic metals Cr, Fe and Co too low in energy beside many of their compounds, so one that has been made can seem unstable, most of all where that element is among its competing phases.", "r²SCAN can give a metal moments that are too large, or that the real one lacks, and can choose the wrong order."], "structure": {"cell": {"a": 3.871, "c": 3.663}, "sites": [["Nb", "1a", 0, 0, 0], ["Fe", "2e", 0, 0.5, 0.5], ["Ir", "1c", 0.5, 0.5, 0]], "relaxed_in": "r²SCAN", "starting_structure": "a calculated one from the Alexandria database"}, "values": {"unscreened_plasma_energy_of_free_electrons_eV": 5.4, "least_unscreened_plasma_energy_over_polarisations_eV": 5.34, "polarisation_of_plasmon_and_onset": "none, as they are those of the mean ε", "lowest_plasmon_eV": 14.85, "interband_onset_eV": null, "reflectance_percent": {"450 nm": 58, "550 nm": 61, "633 nm": 61, "650 nm": 61}, "permittivity_at_633_nm": {"ε1": 0.34, "ε2": 33}, "dip_in_reflectance": {"wavelength_nm": 420, "reflectance_percent": 57}, "interband_ε2": {"0.5 eV": 58, "0.75 eV": 43, "1 eV": 38, "1.25 eV": 39, "1.5 eV": 38, "2 eV": 33, "3 eV": 22, "5 eV": 9.6}, "colour_CIELAB": {"L*": 82, "a*": -1, "b*": 3, "C*": 3}, "sunlight_absorbed_by_an_opaque_piece_percent": 37, "daylight_through_a_10_nm_film_percent": 14, "width_of_hyperbolic_range_eV": 0.0, "absorption_of_a_small_sphere_in_water_um2_per_um3": {"400 to 700 nm": 10, "700 to 1350 nm": 3.6}, "mean_interband_ε2_from_800_to_2500_nm": 42}, "ground_state": {"method": "r²SCAN", "program": "dft", "energy_above_hull_meV_per_atom": 121, "magnetic_order": "antiferromagnetic"}, "notes_on_the_results": {"notes": ["The free electrons' plasma energy is 5.40 eV (5.3 across c and 5.5 along c). The mean ε₁ first rises through zero at 1.08 eV, but with an ε₂ of 40 that is too damped to count as a plasmon. The lowest zero that is sharp, or has little loss, is the plasmon at 14.85 eV.", "The mean ε₂ of the transitions between bands is already over 1 at 0.3 eV, the lowest energy that is looked at, so no onset is given. A clear window, in which it stays under 1 just above the plasmon, is looked for only where the plasmon lies under 5 eV.", "At 633 nm, by axis, ε is 1.9 + 33i across c and −2.9 + 34i along c. Depending on the polarisation, it reflects 61% across c and 63% along c, a contrast of 2 points.", "The absorption of a small sphere of it in water has no strong, clear peak between 0.5 and 5 eV, but rises to 49 μm² per μm³ by 5 eV. The sphere's plasmon needs ε₁ near −3.5 and a small ε₂.", "From 0.94 eV to 2.14 eV, ε₁ is negative for one polarisation and positive for another, and that is the widest of several such stretches. But to count as hyperbolic it has to be larger in size than ε₂ in both, and no such range is 0.05 eV wide. Within that stretch it comes nearest at 1.15 eV, where ε is 9.2 + 38i across c and −11 + 44i along c."]}, "run_times": {"this_property": ["r²SCAN single point with independent-particle optics (4 atoms, 3,744 k-points, 1,872-point k-mesh for the optics, 71 bands, k·p interpolation between the k-points, spin-polarised): 40 s on 16 vCPUs (AMD EPYC)."]}}